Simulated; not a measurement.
{"formula": "H2SeBr6", "space_group": "C2/c", "property": "relaxed structure and formation energy", "method": {"name": "r²SCAN+rVV10", "program": "dft", "known_error": "On molecular and organic crystals with hydrogen in our tests, none with a Hubbard U, it put 14 formation energies 0.1 eV per atom below their measured enthalpies, and made volumes 5% too small, on average. Its competing phases and elements may have used any of our builds. Put on one zero, their energies agreed within 0.13 meV per atom in nine of ten, but about one magnetic run in fifty ended in another state."}, "notes": ["The hull is built from a list of measured and predicted phases of these elements, in the same method. Most of those were relaxed by a learned potential and then loosely by DFT, which in a few left the potential's cell as it was.", "The formation energy leaves out zero-point energy, which matters with so much hydrogen.", "A label such as Br1 counts that element's sites, in the structure's order.", "The gap of a halide in r²SCAN+rVV10 is typically 25 to 35% too narrow, by our tests."], "values": {"formation_energy_eV_per_atom": -0.182, "energy_above_hull_meV_per_atom": 21, "cohesive_energy_eV_per_atom": 1.99, "band_gap_eV": 2.37, "gap_is_direct": false, "least_direct_gap_eV": 2.4, "density_g_per_cm3": 3.82, "volume_Å3_per_atom": 27.07, "magnetic_order": "none", "dimensions_of_bonding": 1, "is_polar": false, "nearest_neighbours_Å": {"H–Br": 1.44, "Se–Br": 2.38}, "neighbours": {"H": "1 Br at 1.44 Å, facing 1 Br at 2.41 Å (Br–H···Br 174°)", "Se": "6 Br (2 at 2.38, 2 at 2.60 and 2 at 2.89 Å)", "Br1": "1 Se at 2.38 Å", "Br2": "2 Se at 2.60 and 2.89 Å (95° apart)", "Br3": "1 H at 1.44 Å"}, "lowest_mixture_of_other_formulas": [{"formula": "SeBr4", "space_group": "C2/c", "share_of_atoms": 0.556, "formation_energy_eV_per_atom": -0.154, "structure_is_by_analogy": true}, {"formula": "HBr", "space_group": "Cmc2_1", "share_of_atoms": 0.444, "formation_energy_eV_per_atom": -0.264, "structure_is_from": "the Materials Project"}], "energy_above_that_mixture_meV_per_atom": 21}, "structure": {"cell": {"a": 13.224, "b": 11.719, "c": 6.407, "beta": 101}, "sites": [["H", "8f", 0.1257, 0.0179, 0.3184], ["Se", "4e", 0, 0.6048, 0.25], ["Br", "8f", 0.1121, 0.2589, 0.637], ["Br", "8f", 0.1192, 0.4204, 0.1197], ["Br", "8f", 0.1298, 0.0914, 0.1394]], "relaxed_in": "r²SCAN+rVV10", "before_relaxation": {"source": "a calculated one from the Alexandria database", "space_group": "C2/c", "cell": {"a": 16.086, "b": 13.165, "c": 6.496, "beta": 96.74}, "sites": [["H", "8f", 0.1409, 0.0201, 0.3352], ["Se", "4e", 0, 0.5942, 0.25], ["Br", "8f", 0.0912, 0.2831, 0.6189], ["Br", "8f", 0.0979, 0.4301, 0.0979], ["Br", "8f", 0.1412, 0.0892, 0.161]]}}, "notes_on_the_results": {"notes": ["DFT reaches this structure both by itself and after a learned potential has taken the relaxation's first steps. No distortion of lower symmetry was looked for, except any that an order of spins or orbitals brings, so the crystal may be unstable against one.", "Through its 6 Br, Se shares edges with 2 Se.", "The strongest bonds, judged by their lengths, form chains and separate HBr groups, and the shortest contact between those is H–Br at 2.41 Å. That joins two of one kind of part, and not parts of different kinds. Between atoms other than H it is Br–Br at 3.74 Å.", "The formation energy is relative to H₂ molecules, trigonal Se and solid Br₂.", "No moments survive from a start with parallel spins.", "The band gap is indirect, from a point near k = (0.01, 0.82, −0.07) to Γ. The least direct gap lies at Γ. Here k is in the reciprocal axes of the conventional cell."]}, "run_times": {"relaxation_and_ground_state": ["The learned potential PET-MAD, first guess at the structure, which DFT may not use (18 atoms): 13 s on 4 vCPUs (AMD EPYC).", "r²SCAN+rVV10 single point, 2 runs (18 atoms, spin-polarised): 7 s (24 k-points) and 10 s (16 k-points) on 16 vCPUs (Intel Xeon).", "r²SCAN+rVV10 relaxation, 5 runs (18 atoms): from 10 s (12 k-points, 9 steps) to 23 s (24 k-points, 11 steps) on 16 vCPUs (Intel Xeon), summing to 79 s.", "r²SCAN+rVV10 single point with band energies, 3 runs (18 atoms, 24 k-points): from 6 s (bands at 14 k-points) to 21 s (bands at 76 k-points) on 16 vCPUs, summing to 33 s.", "Together these used 35 vCPU-minutes."]}}